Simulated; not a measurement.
{"property": "core-level binding energies and their shifts (XPS)", "molecule": "BH3", "molecule_name": "borane", "structure_from": "One conformer of a single free molecule, which r²SCAN+rVV10 in our DFT code relaxed from the learned potential OrbMol's. Some such vapours are largely dimers, and some of these compounds may never have been made.", "series": ["Core levels of compounds of B, as free molecules, changing the ligands", "Core levels of the compounds MH3, as free molecules, changing the central atom M"], "definition": "A binding energy is the energy that takes one electron out of that atom's core shell, with the other electrons relaxed and the nuclei held, as in the main line of an X-ray photoelectron spectrum (XPS). It counts from the vacuum level. A shift is this line less the other, so that a positive one is a higher binding energy. Its initial-state part is the change in the depth of the shell's Kohn–Sham level without a hole, and its final-state part is the rest, which is negative where the hole is better screened. Satellites, multiplets and vibrations are left out.", "method": "Plane-wave PAW DFT in VASP 6.6.1, in r²SCAN, HSE06, RPBE and PBEsol, all on that one structure, with a cutoff of 450 eV, real-space projectors, Gaussian smearing of 0.05 eV and a cube 13 Å wide, with the Coulomb kernel cut off. The PAW files are B and H. Each energy is the difference of two self-consistent total energies, with and without the hole (ΔSCF). The hole is spherical and has no spin, and the rest of the core is frozen. The runs have no spin. The electron leaves the molecule. With a hole the bands' fillings are held, with few or no empty bands, so VASP's warnings of too few bands and of their order are expected. The energy is minimised until a step gains under 3 meV, or for at most 40 steps (twice, if those still gain over 30), in PBEsol from the ground state's orbitals, and then in each other functional from the last one's. That aims at the state which grows out of the ground state, though where the hole pulls an empty level down, electrons can drift into it. Charges are Bader's, from critic2, and count the hole's own. They're only a rough guide to a shift, since a hole makes its atom's basin swell, and the border between two atoms of one element moves easily.", "scale": "The calculation gives only differences, so each functional is made to match one measured line of each element, which no shift depends on: B 1s at 199.98 eV in BCl3 gas (as given by Beach, 1985).", "known_errors": "Our lab check was on free molecules. r²SCAN missed 90 measured shifts between two gases or two atoms of one by 0.14 eV on average, or 7% of their mean size (HSE06 by 0.16 eV, RPBE by 0.21 eV and PBEsol by 0.17 eV), and by 0.8 at most, and had the right sign in 86 of the 86 of 0.2 eV or more. That met our own marks. On the molecules by which we chose the PAW files, r²SCAN's shifts differed on average from those of all-electron PySCF, whose whole core relaxes, by 0.10 eV for B (3%; 5 molecules; 0.12 eV in the final-state part alone). A line also depends on its structure: bonds 0.02 Å shorter moved one molecule's Hf 4f by 0.22 eV.", "second_code": "PySCF repeated the shifts on the same structures, also with a spherical hole that has no spin, but always in the line's own shell, and with the whole core relaxed. Its r²SCAN has all electrons, scalar relativity (X2C), and Dyall's triple-zeta basis, with its core functions on the hole's atom. That missed 84 of our check's measured shifts by 0.14 eV on average, or 7%, where VASP's r²SCAN missed them by 0.13. Its CCSD(T) correlates the valence of a Hartree–Fock state, in which our own script holds the hole as a fixed potential. It has no relativity, and def2-TZVP, which is uncontracted on the hole's atom. That missed 59 of our check's measured shifts by 0.07 eV on average, or 3%, where VASP's r²SCAN missed them by 0.10.", "lines": [{"line": "B 1s", "atom": "B1", "which_is": "B bonded to 3 H", "atoms_like_it_with_itself": 1, "bond_lengths_ang": {"H": [1.19, 1.19, 1.19]}, "binding_energy_eV": {"r²SCAN": 197.84, "HSE06": 197.69, "RPBE": 198.22, "PBEsol": 198.19}, "shifts": [{"from": "free BCl3's B bonded to 3 Cl", "eV": {"r²SCAN": -2.14, "HSE06": -2.29, "RPBE": -1.76, "PBEsol": -1.79}, "initial-state_part_in_r²SCAN_eV": -3.79, "final-state_part_in_r²SCAN_eV": 1.65}], "that_shift_in_PySCF": {"eV": {"r²SCAN": -2.12, "CCSD(T)": -2.22}}, "in_r²SCAN": {"bader_charge_without_and_with_the_hole_e": [1.85, 0.08]}}], "agreement_of_the_functionals": {"shifts_whose_sign_they_agree_on": 1, "shifts_whose_sign_they_disagree_on": 0, "their_mean_span": "0.54 eV, or 25% of the shifts' mean size"}, "structure": {"about": "In Å. The atoms with lines are numbered.", "atoms": ["B1 0.00 0.00 0.00", "H -0.78 -0.51 -0.74", "H 1.15 -0.29 -0.07", "H -0.37 0.79 0.80"]}, "run_times": ["a molecule's ground state and core hole in PySCF, in r²SCAN (4 atoms): 5 s on 16 vCPUs (Intel Xeon).", "a molecule's ground state and core hole in PySCF, in CCSD(T) (4 atoms): 4 s on 16 vCPUs (AMD EPYC)."]}